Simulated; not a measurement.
{"formula": "PrAuGe", "space_group": "P6_3mc", "property": "plasma frequency and Fermi velocity", "method": {"name": "r²SCAN", "program": "Our DFT code and BoltzTraP2 26.3.1", "known_error": "In our tests on 28 metals, its plasma frequencies missed the measured ones by 13% in the median and were mostly too high, most of all in the magnets Fe and FeSn, at 1.7 and 2.6 times the measured."}, "notes": ["BoltzTraP2 interpolated the bands from 336 irreducible k-points. The sums over the Fermi surface are at 300 K, without spin–orbit coupling. The plasma frequency is Drude's, unscreened. All electrons are taken to have one mean free path λ, which isn't calculated. Correlations that make electrons heavier are left out.", "The remaining notes are on the crystal's structure and ground state.", "Pr is calculated as trivalent, with its 4f electrons held in the core, so their moment and levels are left out. Its PAW file is pslibrary's, regenerated with an added f projector that was set by agreement with VASP.", "The ground state's values with spin–orbit coupling are our DFT code's without it, plus the changes that VASP finds in r²SCAN, since our DFT code can't add it with our PAW files that hold 4f electrons in the core."], "values": {"plasma_frequency_eV": 2.21, "rms_fermi_velocity_1e5_m_per_s": 3.92, "resistivity_times_mean_free_path_1e-16_ohm_m2": 49.2, "lowest_plasma_frequency_eV": 1.54, "highest_plasma_frequency_eV": 2.48, "resistivity_times_mean_free_path_along_best_axis_1e-16_ohm_m2": 40.5, "resistivity_times_mean_free_path_along_worst_axis_1e-16_ohm_m2": 86.4}, "structure": {"cell": {"a": 4.449, "c": 8.122}, "sites": [["Pr", "2a", 0, 0, 0], ["Au", "2b", "1/3", "2/3", 0.2361], ["Ge", "2b", "1/3", "2/3", 0.7729]], "relaxed_in": "r²SCAN", "starting_structure": "a calculated one from the Materials Project"}, "ground_state": {"method": "r²SCAN", "program": "our DFT code", "energy_above_hull_meV_per_atom": 0, "magnetic_order_without_4f_moments": "none"}, "notes_on_the_results": {"notes": ["The plasma frequency is 2.48 eV in the ab plane and 1.54 along c, with a root mean square of 2.21. On their own k-mesh, these sums have 0.28 states per eV and atom at the Fermi level.", "The resistivity times λ is 40.5 × 10⁻¹⁶ Ω m² in the ab plane and 86.4 along c, with a harmonic mean of 49.2."]}, "run_times": {"this_property": ["Our DFT code, r²SCAN single point with band energies, 2 runs (6 atoms, 405 k-points): 17 s (bands at 64 k-points) and 26 s (bands at 135 k-points) on 4 vCPUs (AMD EPYC).", "Our DFT code, r²SCAN single point with band energies, 3 runs (6 atoms, 405 k-points): from 10 s (bands at 320 k-points) to 20 s (bands at 336 k-points) on 16 vCPUs, summing to 43 s.", "BoltzTraP2, band interpolation and Boltzmann transport, 3 runs (6 atoms, 6 bands): from 5 s (64 irreducible k-points) to 6 s (336 irreducible k-points) on 4 vCPUs (AMD EPYC), summing to 16 s.", "Together these used 15 vCPU-minutes."]}}